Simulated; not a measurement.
{"formula": "Bi3O3(PO4)", "space_group": "C2/m", "property": "refractive index and optical absorption", "method": {"name": "r²SCAN by independent particles, moved to HSE06's gap, without excitons, local fields, phonons or spin–orbit coupling", "program": "dft", "known_error": "In our tests on 54 crystals with direct gaps over 1.2 eV, it missed the refractive index measured below the gap by 3% on average, while Abbe numbers were about a quarter too high, and absorption near the edge was often only half the measured."}, "notes": ["If p, d or f levels of Bi form a band edge, spin–orbit coupling mixes them, which can brighten a weak or forbidden transition, though not one that parity forbids, and can shrink the spread between polarisations.", "The onsets share the error of HSE06's gap. In our tests on 56 compounds of Tl, Pb or Bi, HSE06 without spin–orbit coupling missed the measured gap by 0.5 eV on average, and was usually too wide.", "The remaining notes are on the crystal's structure and ground state.", "With spin–orbit coupling a gap in r²SCAN is usually too narrow, so it needn't be nearer the real one than the gap without."], "caution": "Some of these results are doubtful; see the notes after them.", "structure": {"cell": {"a": 12.803, "b": 13.483, "c": 11.868, "beta": 108.93}, "sites": [["Bi", "4g", 0, 0.1723, 0], ["Bi", "8j", 0.0027, 0.1663, 0.3129], ["Bi", "8j", 0.1492, 0.3383, 0.5539], ["Bi", "8j", 0.1755, 0.3432, 0.2305], ["Bi", "8j", 0.1738, 0.3464, 0.8944], ["P", "4i", 0.178, 0, 0.8761], ["P", "4i", 0.162, 0, 0.2582], ["P", "4i", 0.4798, 0, 0.6753], ["O", "4h", 0, 0.2332, 0.5], ["O", "4i", 0.1077, 0, 0.3573], ["O", "4i", 0.173, 0, 0.7448], ["O", "4i", 0.2998, 0, 0.9599], ["O", "4i", 0.2883, 0, 0.3136], ["O", "4i", 0.3527, 0, 0.6405], ["O", "4i", 0.4643, 0, 0.1893], ["O", "8j", -0.0043, 0.2752, 0.1632], ["O", "8j", 0.0091, 0.4039, 0.6207], ["O", "8j", 0.1227, 0.0955, 0.9002], ["O", "8j", 0.1267, 0.0956, 0.1841], ["O", "8j", 0.1688, 0.2483, 0.7208], ["O", "8j", 0.169, 0.2663, 0.0556], ["O", "8j", 0.1644, 0.2492, 0.3812]], "relaxed_in": "r²SCAN", "starting_structure": "a calculated one from the Alexandria database"}, "values": {"refractive_index_at_long_wavelengths": 2.16, "electronic_permittivity": 4.69, "refractive_index_at_589_nm": 2.23, "refractive_index_at_589_nm_by_polarisation": {"along b": 2.19, "nearly perpendicular to the bc plane": 2.25, "at 7° from c": 2.26}, "birefringence_at_long_wavelengths": 0.066, "birefringence_at_589_nm": 0.068, "abbe_number": 24, "onset_of_direct_absorption_at_1_per_μm_eV": 3.74, "onset_above_band_gap_eV": 0.21, "onset_of_direct_absorption_at_10_per_μm_eV": 4.91, "direct_absorption_at_589_nm_per_μm": 0, "efficiency_of_an_ideal_solar_cell_0.5_μm_thick_by_direct_absorption_percent": 0.4}, "ground_state": {"method": "r²SCAN", "program": "dft", "energy_above_hull_meV_per_atom": 0, "magnetic_order": "none"}, "notes_on_the_results": {"notes": ["Every transition is moved up by 0.70 eV, which makes the least direct gap 3.68 eV, as in HSE06. The band gap in HSE06 is 3.52 eV, and without phonons nothing is absorbed between the two.", "The transition across r²SCAN's least direct gap, at Γ, is weak: its Kane energy 2|p|²/m is 0.69 eV, as a mean over polarisations. The first transition at that point whose mean Kane energy is 1 eV or more lies 1.60 eV higher.", "Some polarisation reaches 1 per μm at 3.68 eV, and at 4.31 eV all of them do, a spread of 0.63 eV. The first polarisation lies along b and the last perpendicular to the bc plane, 90° apart.", "Up to 11 eV, the mean ε₂, smoothed by 0.1 eV, has peaks of 6.8 at 6.0 eV and 7.0 at 8.1 eV.", "Spin–orbit coupling, which is left out, narrows the least direct gap by 0.36 eV, and may move the onsets by as much. A solar cell's efficiency could be far from this one.", "The remaining notes are on the crystal's structure and ground state.", "The crystal's relaxation moved far from the starting structure.", "The ground state's band edges weren't searched for again with spin–orbit coupling, so its gap with that may be too wide.", "Without spin–orbit coupling, a wide gap in r²SCAN of an oxide of Bi is typically within about 10% of the measured edge of absorption."]}, "run_times": {"this_property": ["HSE06 single point with band energies (66 atoms, 9 k-points, bands at 5 k-points): 67 s on 32 vCPUs (Intel Xeon).", "r²SCAN single point with independent-particle optics (66 atoms, 18 k-points, 479 bands, k·p interpolation between the k-points): 2.7 min on 16 vCPUs (Intel Xeon).", "r²SCAN single point with independent-particle optics (66 atoms, 18 k-points, 1 k-point for the optics, 104 empty bands): 69 s on 16 vCPUs (Intel Xeon).", "Together these used 98 vCPU-minutes."]}}